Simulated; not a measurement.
{"formula": "CuAlSe2", "space_group": "I-42d", "property": "relaxed structure and ground state", "method": {"name": "r²SCAN0", "program": "dft", "in_general": "The crystal is relaxed with density functional theory in a plane-wave PAW code, using r²SCAN0, a hybrid of r²SCAN with a quarter of exact exchange, with spin. DFT starts from a learned potential's guess (PET-MAD or PET-OMat) where that lies near the starting structure, and from the starting structure too where the guess goes far. A few collinear magnetic orders are tried wherever a moment survives, and the relaxation keeps the starting symmetry unless such an order lowers it. All this is at 0 K, for perfectly ordered crystals, without zero-point energy, spin–orbit coupling, a Hubbard U or long-range dispersion forces. Here r²SCAN relaxes each crystal first and searches its magnetic orders. r²SCAN0 then relaxes it again on a coarser k-mesh, and its energy is corrected to the usual mesh by the change that r²SCAN shows between the two. In HSE06, where we tested it, that leaves an error of about 2 meV per atom in an insulator, and up to 20 in a metal. Where both functionals give a crystal no moments and a gap of over 0.15 eV, and r²SCAN shows that the coarser mesh displaces its structure, that is corrected in the same way."}, "structure": {"cell": {"a": 5.607, "c": 10.993}, "sites": [["Cu", "4a", 0, 0, 0], ["Al", "4b", 0, 0, 0.5], ["Se", "8d", 0.2572, 0.25, 0.125]], "relaxed_in": "r²SCAN0", "starting_structure": "a measured one from the Crystallography Open Database", "before_relaxation": {"space_group": "I-42d", "cell": {"a": 5.617, "c": 10.922}, "sites": [["Cu", "4a", 0, 0, 0], ["Al", "4b", 0, 0, 0.5], ["Se", "8d", 0.26, 0.25, 0.125]]}}, "values": {"volume_Å3_per_atom": 21.6, "density_g_per_cm3": 4.78, "formation_energy_eV_per_atom": -0.908, "band_gap_eV": 3.36, "least_direct_gap_eV": 3.36, "magnetic_order": "none"}, "measured": ["Measured at an unlisted temperature: a = 5.617 Å and c = 10.922 Å (Hahn et al., Zeitschrift für anorganische und allgemeine Chemie 271, 153, 1953; COD 1542202). The relaxed volume is 0.3% larger. In the measured cell, the relaxed fractional coordinates put every atom within 0.02 Å of its measured place."], "notes_on_the_results": {"notes": ["Relaxed CuAlSe₂: space group I-42d, 8 atoms in the primitive cell, 21.60 Å³ per atom, 4.78 g/cm³", "Neighbours: Cu has 4 Se at 2.44 Å [CuSe₄ tetrahedron]. Al has 4 Se at 2.39 Å [AlSe₄ tetrahedron]. Se has 2 Al at 2.39 Å and 2 Cu at 2.44 Å. The shortest Cu–Cu distance is 3.93 Å, Cu–Al 3.93 Å and Al–Al 3.93 Å.", "Formation energy: −0.908 eV per atom, from fcc Cu (space group Fm-3m), fcc Al (space group Fm-3m) and trigonal Se (space group P3_121).", "Magnetism: no moments.", "r²SCAN had relaxed the crystal to 21.61 Å³ per atom.", "Band gap (r²SCAN0): 3.36 eV, direct, at Γ. On this structure r²SCAN's gap is 1.57 eV, and direct."]}, "run_times": {"this_calculation": ["r²SCAN single point, 4 runs (8 atoms): from 5 s (32 k-points) to 10 s (256 k-points) on 4 vCPUs, summing to 30 s.", "r²SCAN relaxation (8 atoms, 75 k-points, 4 steps): 11 s on 4 vCPUs (Intel Xeon Platinum 8488C).", "r²SCAN0 relaxation (8 atoms, 32 k-points, 4 steps): 17 s on 16 vCPUs (AMD EPYC).", "r²SCAN single point with band energies, 2 runs (8 atoms, 75 k-points): 8 s (bands at 38 k-points) and 22 s (bands at 11 k-points) on 4 vCPUs.", "r²SCAN0 single point with band energies (8 atoms, 75 k-points, bands at 1 k-point): 21 s on 16 vCPUs (AMD EPYC).", "Together these used 15 vCPU-minutes."]}}